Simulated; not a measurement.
{"formula": "Rb2Li2HfTe4", "space_group": "C222", "property": "relaxed structure and formation energy", "method": {"name": "r²SCAN+rVV10", "program": "dft"}, "notes": ["A learned potential took the relaxation's first steps, and DFT finished it. No distortion of lower symmetry was looked for, except any that an order of spins or orbitals brings, so the crystal may be unstable against one.", "The values with spin–orbit coupling rest on a further run, with no atom moved. All the others leave it out.", "The hull is built from a list of measured and predicted phases of these elements, in the same method. Most of those were relaxed by a learned potential and then loosely by DFT, which in a few left the potential's cell as it was.", "In our tests the cohesive energies of 22 transition metals missed by 0.4 eV per atom on average, and a compound carries its elements' errors in proportion.", "A label such as Li1 counts that element's sites, in the structure's order.", "The formation energy is relative to bcc Rb, bcc Li, hcp Hf and trigonal Te.", "Our list of phases has no other structure of this formula, so none was compared.", "The gap in r²SCAN+rVV10 is typically 20 to 30% too narrow, by our tests."], "values": {"formation_energy_eV_per_atom": -1.179, "energy_above_hull_meV_per_atom": 2, "cohesive_energy_eV_per_atom": 3.58, "band_gap_eV": 2.06, "gap_is_direct": false, "least_direct_gap_eV": 2.09, "density_g_per_cm3": 4.61, "volume_Å3_per_atom": 34.95, "magnetic_order": "none", "formation_energy_with_spin_orbit_eV_per_atom": -1.175, "band_gap_with_spin_orbit_eV": 2.02, "least_direct_gap_with_spin_orbit_eV": 2.06, "dimensions_of_bonding": 3, "is_polar": false, "nearest_neighbours_Å": {"Hf–Te": 2.71, "Li–Te": 2.79, "Rb–Te": 3.85}, "neighbours": {"Rb": "8 Te at 3.85 to 3.96 Å [RbTe₈ cube]", "Li1": "4 Te at 2.79 Å and 2 Hf at 3.29 Å [LiTe₄ tetrahedron, angles 104 to 113°]", "Li2": "4 Te at 2.79 Å and 2 Hf at 3.28 Å [LiTe₄ tetrahedron, angles 105 to 113°]", "Hf": "4 Te at 2.71 Å and 4 Li (2 at 3.28 and 2 at 3.29 Å) [HfTe₄ tetrahedron]", "Te": "1 Hf at 2.71 Å, 2 Li at 2.79 Å and 4 Rb at 3.85 to 3.96 Å"}, "lowest_mixture_of_other_formulas": [{"formula": "RbLiHfTe3", "space_group": "Pnma", "share_of_atoms": 0.667, "formation_energy_eV_per_atom": -1.145, "structure_is_from": "OQMD"}, {"formula": "RbLiTe", "space_group": "P4/nmm", "share_of_atoms": 0.333, "formation_energy_eV_per_atom": -1.252, "structure_is_by_analogy": true}], "energy_above_that_mixture_meV_per_atom": 2}, "structure": {"cell": {"a": 6.583, "b": 14.551, "c": 6.567}, "sites": [["Rb", "4k", 0.25, 0.25, 0.2566], ["Li", "2a", 0, 0, 0], ["Li", "2c", 0.5, 0, 0.5], ["Hf", "2b", 0, 0.5, 0], ["Te", "8l", 0.2403, 0.3941, 0.7601]], "relaxed_in": "r²SCAN+rVV10", "before_relaxation": {"source": "a calculated one, made by putting other elements into a structure from the Materials Project or the Crystallography Open Database and relaxing it with the learned potential PET-OMat", "space_group": "C222", "cell": {"a": 6.683, "b": 14.919, "c": 6.677}, "sites": [["Rb", "4k", 0.25, 0.25, 0.251], ["Li", "2a", 0, 0, 0], ["Li", "2c", 0.5, 0, 0.5], ["Hf", "2b", 0, 0.5, 0], ["Te", "8l", 0.2365, 0.3954, 0.763]]}}, "notes_on_the_results": {"notes": ["Through its 4 Te, each Li shares edges with 2 Hf, and corners with 4 Li (Li–Te–Li 113°). Through its 4 Te, Hf shares edges with 4 Li. That count leaves out Rb.", "The relaxed crystal is itself among the listed phases, one built by analogy with a form of Cs₂Li₂HfTe₄.", "No moments survive from a start with parallel spins.", "The band gap is indirect, from the zone-boundary point k = (0, 0, 0.5) to the zone-boundary point k = (0, 1, 0). The least direct gap lies at the zone-boundary point k = (0, 0, 0.5). Here k is in the reciprocal axes of the conventional cell."], "on_the_method": {"known_error": "On compounds with a large volume per atom in our tests, it missed measured formation enthalpies by 0.06 eV per atom and volumes by 1.7% on average. Its competing phases and elements may have used any of our builds. Put on one zero, their energies agreed within 0.13 meV per atom in nine of ten, but about one magnetic run in fifty ended in another state."}}, "run_times": {"relaxation_and_ground_state": ["The learned potential PET-MAD, first guess at the structure, which DFT may not use (9 atoms): 11 s on 4 vCPUs (AMD EPYC).", "r²SCAN+rVV10 single point, 3 runs (9 atoms): from 8 s (3×3×3 k-mesh) to 30 s (36 k-points, spin-polarised) on 4 vCPUs (Intel Xeon), summing to 53 s.", "r²SCAN+rVV10 relaxation (9 atoms, 36 k-points, 6 steps): 39 s on 4 vCPUs (AMD EPYC).", "r²SCAN+rVV10 single point with band energies, 3 runs (9 atoms, 36 k-points): from 18 s (bands at 13 k-points) to 37 s (bands at 16 k-points) on 4 vCPUs, summing to 81 s.", "r²SCAN+rVV10+SOC single point with band energies (9 atoms, 3×3×3 k-mesh, bands at 11 k-points): 18 s on 4 vCPUs (Intel Xeon 6975P-C).", "Together these used 13 vCPU-minutes."]}}